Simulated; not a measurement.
{"formula": "Co3O4", "space_group": "Fd-3m", "property": "relaxed structure and ground state", "method": {"name": "r²SCAN", "program": "VASP 6.6.1", "in_general": "The crystal is relaxed with density functional theory in VASP, a plane-wave PAW code, using r²SCAN, a meta-GGA functional, with spin. DFT starts from a learned potential's guess (PET-MAD or PET-OMat) where that lies near the starting structure, and from the starting structure too where the guess goes far. A few collinear magnetic orders are tried wherever a moment survives, and the relaxation keeps the starting symmetry unless such an order lowers it. All this is at 0 K, for perfectly ordered crystals, without zero-point energy, spin–orbit coupling, a Hubbard U or long-range dispersion forces. VASP gives the energies, forces and stresses, and our own optimiser moves the atoms and the cell, with the stress corrected for the finite cutoff."}, "values": {"volume_Å3_per_atom": 9.32, "density_g_per_cm3": 6.13, "formation_energy_eV_per_atom": -1.367, "cohesive_energy_eV_per_atom": 4.98, "band_gap_eV": 1.28, "least_direct_gap_eV": 1.32, "magnetic_order": "antiferromagnetic", "net_spin_moment_μB_per_formula_unit": 0.0, "largest_atomic_spin_moment_μB": 2.35}, "structure": {"origin_choice": 2, "cell": {"a": 8.051}, "sites": [["Co", "8a", 0.125, 0.125, 0.125], ["Co", "16d", 0.5, 0.5, 0.5], ["O", "32e", 0.2632, 0.2632, 0.2632]], "relaxed_in": "r²SCAN", "starting_structure": "a measured one from the Crystallography Open Database", "before_relaxation": {"space_group": "Fd-3m", "origin_choice": 2, "cell": {"a": 8.082}, "sites": [["Co", "8a", 0.125, 0.125, 0.125], ["Co", "16d", 0.5, 0.5, 0.5], ["O", "32e", 0.2627, 0.2627, 0.2627]]}}, "measured": ["Measured at 301 K: a = 8.082 Å (Physics and Chemistry of Minerals 17, 168, 1990; COD 9005887). The relaxed volume is 1.1% smaller. In the measured cell, the relaxed fractional coordinates put every atom within 0.01 Å of its measured place."], "notes_on_the_results": {"notes": ["Relaxed Co₃O₄: space group Fd-3m, 14 atoms in the primitive cell, 9.32 Å³ per atom, 6.13 g/cm³", "Neighbours: Co1 has 4 O at 1.93 Å [CoO₄ tetrahedron]. Co2 has 6 O at 1.91 Å [CoO₆ octahedron, angles 83 to 97°]. O has 4 Co (3 at 1.91 and 1 at 1.93 Å). The shortest Co–Co distance is 2.85 Å.", "Formation energy: −1.367 eV per atom, from ferromagnetic fcc Co (space group Fm-3m, lower in r²SCAN than its usual form) and O₂ molecules.", "Magnetism: antiferromagnetic, with no net moment. Spins are opposed in 3/4 of the Co1–Co1 pairs at 3.49 Å. The spins form (111) layers 1.2 to 3.5 Å apart, two up and two down. The moments within atomic spheres, whose radii are about 0.4 of each atom's shortest bond and so grow with it, are Co1 ±2.35, O ±0.06 μB.", "This is the lowest state found from 11 collinear starts. On the structure relaxed from parallel spins, rougher runs with fewer k-points give the states these energies in meV per magnetic atom, by the share of Co1–Co1 pairs that are opposed: this order (3/4 at 3.49 Å), −24; all at 3.49 Å, −16.4; half at 3.49 Å, −16.4; 1/4 at 3.49 Å, −0.2; parallel, 0. With each relaxed and with the full k-points, this state lies 25 meV per magnetic atom below parallel spins. The list leaves out the state without moments, which lies at +2064. The atoms that count as magnetic here are 1/3 of the Co.", "Band gap (r²SCAN): 1.28 eV, indirect. The least direct gap is 1.32 eV. That is in the zone of the magnetic cell, which is twice as large as the crystal's primitive cell and folds its bands."]}, "run_times": {"this_calculation": ["VASP, r²SCAN single point, 13 runs: from 2.4 min (14 atoms, 4×4×4 k-mesh, light settings) to 75 min (14 atoms, 5×5×5 k-mesh, spin-polarised, light settings) on 4 vCPUs, summing to 2.8 h.", "VASP, r²SCAN single point (28 atoms, 108 k-points, spin-polarised): 14 min on 16 vCPUs (AMD EPYC).", "The learned potential PET-OMat, finite-difference Hessian to precondition DFT's relaxation, 2 runs: 10 s (14 atoms) and 10 s (28 atoms) on 4 vCPUs (AMD EPYC).", "VASP, r²SCAN relaxation, 2 runs (spin-polarised): 33 min (28 atoms, 25 k-points, 9 steps) and 42 min (14 atoms, 6×6×6 k-mesh, 3 steps) on 16 vCPUs.", "VASP, r²SCAN single point with band energies (28 atoms, 108 k-points, bands at 119 k-points, spin-polarised): 76 min on 16 vCPUs (AMD EPYC).", "Together these used 55 vCPU-hours."]}}